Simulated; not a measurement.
{"formula": "CsRbCa2Sb2", "space_group": "P4mm", "property": "electric field gradients and quadrupole couplings", "method": {"name": "r²SCAN+rVV10", "program": "dft", "known_error": "In our tests on 74 crystals, 83 quadrupole couplings of various elements lay typically 10% from the measured ones, and within 25% four times in five, though small ones can be far off."}, "notes": ["The gradients are for atoms at rest. Vzz is the tensor's principal value of largest size. A coupling is the size of eQVzz/h, for the isotope's tabulated quadrupole moment Q (Stone, IAEA, INDC(NDS)-0833, 2021). A site's number counts its element's sites in the structure's order.", "Spin–orbit coupling is left out, which can move the gradients at and beside Sb. In our tests it moved some heavy elements' by next to nothing, and Bi's in Bi₂Se₃ by over half.", "The remaining notes are on the crystal's structure and ground state.", "The gap in r²SCAN+rVV10 is typically 20 to 30% too narrow, by our tests."], "values": {"sites": {"Cs": {"Vzz_1e21_V_per_m2": -0.35, "asymmetry": 0.0, "isotope": "133Cs", "quadrupole_coupling_size_MHz": 0.029, "highest_NQR_line_MHz": 0.006}, "Rb": {"Vzz_1e21_V_per_m2": -0.47, "asymmetry": 0.0, "isotope": "87Rb", "quadrupole_coupling_size_MHz": 1.5, "highest_NQR_line_MHz": 0.751}, "Ca": {"Vzz_1e21_V_per_m2": 1.65, "asymmetry": 0.05, "isotope": "43Ca", "quadrupole_coupling_size_MHz": 1.62, "highest_NQR_line_MHz": 0.348}, "Sb1": {"Vzz_1e21_V_per_m2": 2.36, "asymmetry": 0.0, "Vzz_axis": "along c", "isotope": "121Sb", "quadrupole_coupling_size_MHz": 31.0, "highest_NQR_line_MHz": 9.29}, "Sb2": {"Vzz_1e21_V_per_m2": 5.31, "asymmetry": 0.0, "Vzz_axis": "along c", "isotope": "121Sb", "quadrupole_coupling_size_MHz": 69.8, "highest_NQR_line_MHz": 20.9}}}, "structure": {"cell": {"a": 5.386, "c": 8.591}, "sites": [["Cs", "1a", 0, 0, 0], ["Rb", "1b", 0.5, 0.5, 0.2697], ["Ca", "2c", 0.5, 0, 0.6333], ["Sb", "1a", 0, 0, 0.4424], ["Sb", "1b", 0.5, 0.5, 0.8256]], "relaxed_in": "r²SCAN+rVV10", "starting_structure": "a calculated one from the Open Quantum Materials Database"}, "ground_state": {"method": "r²SCAN+rVV10", "program": "dft", "energy_above_hull_meV_per_atom": 4, "magnetic_order": "none"}, "notes_on_the_results": {"notes": ["By Löwdin's projections, Sb1's p orbital along the axis of Vzz holds 1.42 electrons, and the two across it 1.49 each on average; Sb2's p orbital along the axis of Vzz holds 1.44 electrons, and the two across it 1.43 each on average. These counts move charge from anions to cations, so they compare only between sites with like neighbours, and to about 0.03 electron. In our tests an imbalance of under 0.2 electron followed the gradient poorly."]}, "run_times": {"this_property": ["r²SCAN+rVV10 single point with electric field gradients (6 atoms, 150 k-points): 21 s on 4 vCPUs (Intel Xeon).", "r²SCAN+rVV10 single point (6 atoms, 150 k-points): 31 s on 4 vCPUs (Intel Xeon).", "Together these used 3.5 vCPU-minutes."]}}